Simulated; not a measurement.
{"formula": "Mg5Pd2", "space_group": "P6_3/mmc", "property": "dilute substitutional solute", "of": {"solute": "Cr"}, "method": {"name": "r²SCAN supercell, relaxed in a fixed cell and corrected for its strain", "program": "dft", "known_error": "In pure non-magnetic metals, plain r²SCAN missed 22 measured heats of solution by 0.13 eV on average and up to 0.5, 32 changes of volume by 0.6 Å³ and up to 3.8, with transition metals' the worst, and 18 bindings with a vacancy by 0.07 eV and up to 0.2, and all three heats at saturation were 0.3 to 0.7 eV too high; no compound was checked."}, "notes": ["One atom of Cr took the place of one of Pd or Mg in a supercell of 84 atoms that repeats every 11.9 Å, and the atoms were relaxed in the fixed cell. Each of five unlike sites was calculated.", "An element's sites are numbered in the order in which the structure lists them."], "caution": "The crystal's structure or ground state is in some doubt; see the notes after the results.", "values": {"replaces": "Pd", "site": ["Pd", "6h", 0.8772, 0.7544, 0.25], "heat_of_solution_from_its_element_eV": 0.87, "chemical_potential_of_the_replaced_atom_for_that_heat_from_its_element_eV": -1.46, "heat_of_solution_at_saturation_eV": 0.87, "change_of_volume_Å3_per_solute_atom": 8.3, "solute_moment_μB": 3.8}, "structure": {"cell": {"a": 8.667, "c": 8.125}, "sites": [["Mg", "2a", 0, 0, 0], ["Mg", "6h", 0.5403, 0.0806, 0.25], ["Mg", "12k", 0.1931, 0.3862, 0.0627], ["Pd", "2c", "1/3", "2/3", 0.25], ["Pd", "6h", 0.8772, 0.7544, 0.25]], "relaxed_in": "r²SCAN", "starting_structure": "a measured one from the Crystallography Open Database"}, "ground_state": {"method": "r²SCAN", "program": "dft", "energy_above_hull_meV_per_atom": 0, "magnetic_order": "none"}, "notes_on_the_results": {"notes": ["Its heat of solution on Pd2 is 0.87 eV, counted from antiferromagnetic bcc Cr (space group Im-3m). That is for the growth of the host that favours the solute most, with a chemical potential, counted from the element at 0 K, of −1.46 eV for Pd, in equilibrium with solid Mg₂₆Pd₇ (structure by analogy). The heat would be 0.87 eV on Mg1, 0.96 eV on Mg3, 0.96 eV on Mg2 and 1.54 eV on Pd1, in the growth that favours each. So those differences needn't be site preferences. The Cr prefers the site of Pd2 to that of Mg1 by 0.04 eV where the host is grown poorest in Pd, and the site of Mg1 to that of Pd2 by 0.08 eV where it is poorest in Mg. None of the compounds of Cr that were calculated would form first in that growth, so the heat at saturation is the same. The higher the heat at saturation, the less dissolves. r²SCAN puts the magnetic metal Cr too low in energy beside many of its compounds, so a heat that is counted from it may be some tenths of an eV too high, above all where the solute loses its moment.", "With the Cr on Pd2, relaxing moves the nearest atoms: 10 Mg by 0.02 to 0.14 Å outwards; 2 Pd by 0.08 Å inwards. The Cr ends 0.20 Å off the site, and as nearest neighbours has 10 Mg at 2.76 to 3.01 Å and 2 Pd at 2.94 Å. By the cell's stress and the host's bulk modulus, each atom of Cr would swell the crystal by 8.3 Å³, or 44% of a mean atom's volume. The Cr has a moment of 3.82 μB. A real solute's may fluctuate or be screened, which this calculation can't show, and its size and heat depend on it. The cell has a net moment of 4.08 μB, along the solute's.", "On Mg1 the Cr would change the volume by −2.2 Å³, has a moment of 3.63 μB, and has 6 Pd at 2.74 Å and 6 Mg at 2.87 Å. On Mg3 it would change the volume by −2.6 Å³, has a moment of 3.70 μB, and has 4 Pd at 2.61 to 2.98 Å and 6 Mg at 2.90 to 3.08 Å. On Mg2 it would change the volume by −3.2 Å³, has a moment of 3.91 μB, and has 3 Pd at 2.79 to 3.17 Å and 10 Mg at 3.08 to 3.22 Å. On Pd1 it would change the volume by +9.5 Å³, has a moment of 3.90 μB, and has 9 Mg at 2.70 to 3.12 Å.", "No site between the atoms was calculated. Each cell was relaxed again after the Cr had been pushed 0.3 Å off its place, so that no symmetry could hold it. That gained no more than 0.02 eV. A lower form may still have been missed. Zero-point motion and the entropy of vibrations are left out.", "The remaining notes are on the crystal's structure and ground state.", "Learned potentials relaxed some other structures of this formula and put them higher, and DFT didn't calculate them, so one may still be lower."]}, "run_times": {"this_property": ["Choice of a supercell: 1 s on 16 vCPUs (Intel Xeon).", "r²SCAN single point, 13 runs: from 17 s (28 atoms, 324 k-points) to 14 min (84 atoms, 108 k-points, spin-polarised) on 16 vCPUs (AMD EPYC), summing to 50 min.", "r²SCAN relaxation in a fixed cell, 20 runs (84 atoms, 3×3×3 k-mesh): from 38 s (5 steps) to 7.8 min (spin-polarised, 6 steps) on 16 vCPUs, summing to 62 min.", "Together these used 30 vCPU-hours.", "Its runs, timed or not, include those on the perfect crystal, but not any shared ones behind its elements' energies and its competing phases."]}}